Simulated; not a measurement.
{"formula": "Li2MgSi", "space_group": "P-43m", "property": "point defect", "of": {"defect": "Al on Mg's site", "site": ["Mg", "3c", 0, 0.5, 0.5]}, "method": {"name": "r²SCAN supercell at one k-point, searched from several starting structures in PBEsol, corrected for its size, and set against HSE06's band edges", "program": "VASP 6.6.1, with our DFT code for the band edges and the permittivity, and pydefect 0.10.1 for the correction"}, "notes": ["Aligned by the mean electrostatic potential, HSE06's valence-band top lies 0.18 eV below r²SCAN's, and its conduction-band bottom 0.04 eV below r²SCAN's, whose gap is 0.36 eV with the supercell's settings. Unless it is said below, a deep level stays put while those edges move, so its depth changes by that edge's shift.", "Only the nearest neighbours are listed, so longer bonds may be left out.", "The remaining notes are on the crystal's structure and ground state.", "A real form can lie above another if it is made at high pressure or temperature. DFT can also misrank two forms, as r²SCAN puts rutile above anatase, and hcp Co above bcc."], "caution": "The crystal's structure or ground state is in some doubt; see the notes after the results.", "values": {"host_band_gap_eV": 0.49, "stable_charges": [1, 0], "transition_levels": [{"charges": "+1/0", "above_valence_band_eV": 0.48, "below_conduction_band_eV": 0.02, "kind": "shallow donor"}], "formation_energy_with_fermi_level_at_valence_band_top_eV": {"+1": 0.07, "0": 0.55, "-1": 1.32}, "formation_energy_with_fermi_level_in_mid_gap_eV": 0.32, "growth_for_these_energies": {"favours_the_defect": "most", "chemical_potentials_from_elements_at_0_K_eV": {"Al": -0.1, "Mg": -0.15}, "in_equilibrium_with": ["solid LiAl from the Materials Project", "solid Li₅AlSi₂ from our own calculations", "solid LiAlSi from the Materials Project"]}}, "structure": {"cell": {"a": 6.348}, "sites": [["Li", "1a", 0, 0, 0], ["Li", "3d", 0.5, 0, 0], ["Li", "4e", 0.227, 0.227, 0.227], ["Mg", "1b", 0.5, 0.5, 0.5], ["Mg", "3c", 0, 0.5, 0.5], ["Si", "4e", 0.7526, 0.7526, 0.7526]], "relaxed_in": "r²SCAN", "starting_structure": "a calculated one from the Materials Project"}, "ground_state": {"method": "r²SCAN", "program": "our DFT code", "energy_above_hull_meV_per_atom": 7, "magnetic_order": "none"}, "notes_on_the_results": {"notes": ["Charges from +1 to −1 were calculated, in a supercell of 64 atoms whose images lie 11.0 Å apart. There, at one mean-value k-point, away from Γ, VASP relaxed twelve defect structures with PBEsol, and then, with r²SCAN, the best at each charge that the defect held. A relaxation stops, often at its first step in the second functional, once it is predicted to gain under 4 meV more in the first or 8 meV in the second, and that gain is counted. One that runs out of steps may have up to 50 meV left. The size correction (after Kumagai and Oba) uses a static permittivity of 25, from our DFT code's perturbation theory with r²SCAN. That functional gives this crystal a direct gap of only 0.46 eV, so the permittivity is a rough one, from a coarse k-mesh that avoids the points of high symmetry. Of two sites it is on the one that is lowest at a charge of +1, by 0.15 eV in PBEsol. Its other charges were started only there, and on another site its levels may differ.", "The level (+1/0) is shallow: no deeper state of its electron was found by a search that began in PBEsol, and a hydrogen-like model with a calculated band mass of 0.82 free-electron masses binds it by roughly 0.018 eV. No negative state was found to be stable in the gap (though the crossing (+1/−1) lies only 0.13 eV inside the conduction band).", "At a charge of +1, it has 4 Si at 2.64 Å, 8 Li at 2.77 to 3.18 Å and 2 Mg at 3.21 Å, where Mg had 4 Si at 2.76 Å, 8 Li at 2.84 to 3.17 Å and 2 Mg at 3.17 Å.", "At a charge of −1 it or the atoms near it can rearrange, but the best such structure that was found misses being stable by 0.28 eV where it comes nearest: it has 6 Li at 2.45 to 2.76 Å, 3 Si at 2.62 to 2.65 Å and 1 Mg at 2.78 Å, where Mg had 4 Si at 2.76 Å, 8 Li at 2.84 to 3.17 Å and 2 Mg at 3.17 Å (of which 2 Li are now 4.33 to 4.37 Å away, 1 Mg is now 4.37 Å away and 1 Si is now 4.07 Å away), and lies 1.5 Å off the site, and 4 Li atoms have moved 1.0 to 1.1 Å off their sites.", "At a charge of −1 the extra electrons spread widely from each of the search's usual starting structures that settled in PBEsol, whose conduction band lies too low. So four distorted starting structures were relaxed again at a k-point where that band lies 0.63 eV higher. The lowest structure that kept those electrons localised was relaxed in r²SCAN at the usual k-point, and kept them there too.", "The remaining notes are on the crystal's structure and ground state.", "The crystal lies 7 meV per atom above another structure of this formula, one from our own calculations in space group P6_3mc.", "In r²SCAN, a gap as narrow as this crystal's is often half the real one, or less."], "on_the_method": {"known_error": "Twenty donors' levels were 0.15 eV from measured ones on average, but the seven deeper than 0.1 eV were 0.4 off and the worst 1.4; formation energies were 0.5 eV off for Schottky and Frenkel pairs, nearly all in halides, and a like calculation of neutral oxygen vacancies was 0.8 eV off."}}, "run_times": {"this_property": ["Our DFT code, r²SCAN single point (16 atoms, 54 k-points): 8 s on 4 vCPUs (AMD EPYC).", "Our DFT code, HSE06 single point with band energies (16 atoms, 54 k-points, bands at 2 k-points): 37 s on 16 vCPUs (AMD EPYC).", "Our DFT code, r²SCAN single point with band energies (16 atoms, 5×5×5 k-mesh, bands at 4 k-points): 8 s on 4 vCPUs (AMD EPYC).", "Our DFT code, r²SCAN DFPT permittivity and Born charges with their ground state (16 atoms, 32 k-points): 2.0 min on 4 vCPUs (AMD EPYC).", "Our DFT code, r²SCAN DFPT Γ-point phonons with their ground state (16 atoms, 32 k-points): 2.8 min on 16 vCPUs (AMD EPYC).", "pydefect, finite-size charge corrections, 12 runs: 1 to 3 s each on 4 vCPUs (AMD EPYC), summing to 25 s.", "Its runs, timed or not, include those on the perfect crystal, and any on an element, but not those behind its hull of competing phases."]}}